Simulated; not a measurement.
{"formula": "RbZrS2F", "space_group": "P2_1/m", "property": "phonon spectrum", "method": {"name": "harmonic phonons by finite displacements in r²SCAN+rVV10", "program": "The DFT code for the forces and phonopy 4.13 for the interpolation, with our own scripts for the force constants and sums", "known_error": "In our tests of r²SCAN on insulators without moments, the highest optical frequency at Γ, without any longitudinal shift, was typically 1.3% from the measured one (91 crystals) and the entropy at 298 K 1.2% (62), with nine in ten within about 6 and 4%, but one soft polar mode was 30% too low."}, "notes": ["The force constants are from frozen waves at 8 distinct wavevectors, on a superlattice that is at least 7 Å across.", "The LO–TO splitting is from Born charges and ε∞ found by perturbation theory with r²SCAN.", "The optical frequencies at Γ are without the shift of the longitudinal modes.", "The sums over the modes are given whether or not the crystal survives to each temperature, and leave out anharmonicity and thermal expansion.", "An instability between the calculated wavevectors could be missed, as could a weak one to a uniform strain.", "The Debye temperature is that of a Debye spectrum with the same mean frequency, and can lie far from the usual one, which rests on the sound waves.", "The dispersion's lines are in the reciprocal axes of the conventional cell, and run from Γ up to the wave that doubles the primitive cell. A point with * is interpolated, which is least sure for the lowest branches, and can make a real mode imaginary. At ζ = 0 the longitudinal modes have their shift for that direction. On a superlattice under 10 Å across, a low mode with * can be off by half or more, as one was in our test of HfVGe. Here the interpolation may well make the lowest modes too soft.", "Wavevectors q are in the reciprocal axes of the conventional cell.", "The remaining notes are on the crystal's structure and ground state.", "The gap in r²SCAN+rVV10 is typically 20 to 30% too narrow, by our tests."], "caution": "Some of these results are doubtful; see the notes after them.", "structure": {"cell": {"a": 7.797, "b": 3.754, "c": 8.766, "beta": 108.17}, "sites": [["Rb", "2e", 0.1994, 0.25, 0.3003], ["Zr", "2e", 0.3321, 0.25, 0.823], ["S", "2e", 0.6525, 0.25, 0.3633], ["S", "2e", 0.6786, 0.25, 0.9688], ["F", "2e", 0.0629, 0.25, 0.7609]], "relaxed_in": "r²SCAN+rVV10", "starting_structure": "a calculated one from the Alexandria database"}, "values": {"has_imaginary_modes": false, "highest_frequency_cm-1": 565, "optical_frequencies_at_gamma_cm-1": [30, 66, 69, 72, 79, 80, 90, 111, 126, 136, 150, 161, 176, 182, 183, 214, 218, 247, 251, 264, 280, 304, 307, 333, 338, 510, 510], "highest_longitudinal_frequency_at_gamma_cm-1": 564, "frequencies_at_zone_boundary_cm-1": {"q = (1/2, 0, 0)": [18, 48, 55, 57, 60, 65, 69, 78, 78, 93, 96, 125, 133, 147, 155, 180, 186, 190, 216, 216, 247, 251, 264, 290, 302, 314, 336, 339, 521, 554], "q = (0, 0, 1/2)": [20, 33, 40, 54, 60, 72, 76, 78, 82, 88, 108, 119, 130, 152, 159, 177, 183, 185, 214, 217, 248, 250, 265, 280, 304, 331, 348, 357, 510, 515], "q = (1/2, 0, 1/2)": [36, 41, 47, 65, 67, 67, 72, 73, 82, 96, 97, 119, 131, 145, 157, 179, 183, 185, 215, 216, 248, 251, 265, 286, 306, 318, 330, 347, 524, 525], "q = (1/2, 1/2, 0)": [45, 45, 67, 67, 84, 84, 100, 100, 121, 121, 135, 135, 139, 139, 186, 186, 205, 205, 242, 242, 262, 262, 276, 276, 313, 313, 327, 327, 497, 497], "q = (1/2, 1/2, 1/2)": [46, 46, 69, 69, 83, 83, 97, 97, 124, 124, 133, 133, 144, 144, 184, 184, 205, 205, 242, 242, 262, 262, 278, 278, 313, 313, 327, 327, 497, 497], "q = (0, 1/2, 0)": [64, 64, 70, 70, 88, 88, 98, 98, 122, 122, 124, 124, 139, 139, 183, 183, 207, 207, 243, 243, 262, 262, 276, 276, 314, 314, 328, 328, 495, 495], "q = (0, 1/2, 1/2)": [65, 65, 71, 71, 87, 87, 103, 103, 117, 117, 129, 129, 135, 135, 183, 183, 207, 207, 243, 243, 263, 263, 276, 276, 313, 313, 327, 327, 495, 495]}, "dispersion_cm-1": {"(ζ, 0, 0)": {"ζ = 0": [0, 0, 0, 30, 66, 69, 72, 79, 80, 90, 126, 128, 136, 150, 161, 180, 182, 183, 214, 218, 247, 251, 264, 290, 304, 312, 337, 338, 510, 566], "ζ = 1/4*": [12, 28, 41, 45, 65, 67, 69, 74, 78, 91, 117, 125, 136, 149, 158, 179, 184, 187, 214, 217, 247, 251, 264, 289, 303, 313, 336, 339, 515, 560], "ζ = 1/2": [18, 48, 55, 57, 60, 65, 69, 78, 78, 93, 96, 125, 133, 147, 155, 180, 186, 190, 216, 216, 247, 251, 264, 290, 302, 314, 336, 339, 521, 554]}, "(0, ζ, 0)": {"ζ = 0": [0, 0, 0, 30, 66, 69, 72, 80, 83, 90, 111, 127, 136, 150, 176, 182, 183, 211, 218, 235, 251, 264, 280, 304, 307, 333, 338, 364, 510, 510], "ζ = 1/4*": [53, 57, 59, 67, 73, 79, 86, 98, 110, 123, 125, 136, 148, 153, 158, 162, 204, 209, 238, 247, 266, 269, 280, 291, 304, 309, 318, 358, 501, 502], "ζ = 1/2": [64, 64, 70, 70, 88, 88, 98, 98, 122, 122, 124, 124, 139, 139, 183, 183, 207, 207, 243, 243, 262, 262, 276, 276, 314, 314, 328, 328, 495, 495]}, "(0, 0, ζ)": {"ζ = 0": [0, 0, 0, 30, 66, 69, 72, 79, 90, 91, 111, 128, 136, 150, 161, 180, 182, 183, 214, 218, 247, 251, 264, 283, 304, 330, 338, 362, 510, 515], "ζ = 1/4*": [12, 26, 27, 40, 67, 70, 71, 78, 88, 89, 110, 123, 134, 151, 160, 179, 183, 184, 214, 218, 247, 251, 265, 282, 304, 331, 342, 360, 510, 515], "ζ = 1/2": [20, 33, 40, 54, 60, 72, 76, 78, 82, 88, 108, 119, 130, 152, 159, 177, 183, 185, 214, 217, 248, 250, 265, 280, 304, 331, 348, 357, 510, 515]}}, "density_of_states": {"bin_width_cm-1": 40, "percent_of_modes": [2, 17, 14, 14, 8, 8, 14, 10, 7, 0, 0, 0, 6, 1]}, "mean_frequency_cm-1": 197, "mean_frequency_by_element_cm-1": {"Rb": 83, "Zr": 173, "S": 236, "F": 258}, "debye_temperature_of_the_mean_frequency_K": 378, "widest_gap_cm-1": 131, "branch_groups": [{"branches": 28, "range_cm-1": [0, 364], "kinetic_energy_percent": {"S": 43, "Rb": 21, "Zr": 20, "F": 15}}, {"branches": 2, "range_cm-1": [495, 565], "kinetic_energy_percent": {"F": 84, "Zr": 14}}], "zero_point_energy_meV_per_atom": 36.7, "vibrational_free_energy_meV_per_atom": {"50 K": 36, "100 K": 32, "200 K": 13, "298 K": -16, "600 K": -147, "1000 K": -379}, "vibrational_entropy_J_per_K_mol_atoms": {"50 K": 4.3, "100 K": 11.7, "200 K": 24.0, "298 K": 32.6, "600 K": 49.2, "1000 K": 61.7}, "isochoric_heat_capacity_J_per_K_mol_atoms": {"50 K": 7.3, "100 K": 14.3, "200 K": 20.6, "298 K": 22.7, "600 K": 24.3, "1000 K": 24.7}, "isochoric_specific_heat_at_298_K_J_per_g_K": 0.436, "mean_on_site_force_constant_N_per_m": {"Rb": 41, "Zr": 230, "S": 118, "F": 105}, "rms_displacement_along_one_axis_at_298_K_Å": null, "rms_displacement_along_one_axis_at_0_K_Å": null, "rms_displacement_by_axis_at_298_K_Å": null}, "ground_state": {"method": "r²SCAN+rVV10", "program": "dft", "energy_above_hull_meV_per_atom": 0, "magnetic_order": "none"}, "notes_on_the_results": {"notes": ["No mode is imaginary at the wavevectors that were calculated. Between them the interpolation dips to 10i cm⁻¹ in a few modes, which is probably its own error.", "The zone's boundary is listed only where a wave doubles the cell. The softest mode there has 39% of its kinetic energy on Zr, 31% on Rb and 25% on S, and moves the atoms mostly along c.", "The displacements are unsettled and may be far off, and the sums at 50 to 200 K are less sure than the rest, since they rest on the longest waves, which the interpolation makes too soft."]}, "run_times": {"this_property": ["r²SCAN+rVV10 single point (10 atoms, 96 k-points): 16 s on 4 vCPUs (Intel Xeon).", "r²SCAN+rVV10 single point, 82 runs: from 7 s (10 atoms, 96 k-points) to 45 s (20 atoms, 48 k-points) on 16 vCPUs (Intel Xeon), summing to 22 min.", "r²SCAN DFPT permittivity and Born charges with their ground state (10 atoms, 60 k-points, further k-points of its own for the field's response): 20 s on 16 vCPUs (Intel Xeon).", "phonopy, phonon spectrum and thermal properties from given force constants (10 atoms): 3 s on 4 vCPUs (AMD EPYC).", "phonopy, phonon density of states from given force constants (10 atoms): 2 s on 4 vCPUs (AMD EPYC).", "phonopy, phonon dispersion from given force constants (10 atoms): 2 s on 4 vCPUs (AMD EPYC).", "Together these used 6.0 vCPU-hours."]}}